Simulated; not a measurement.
{"defect": "interstitial O", "place": "2.4 Å into the amorphous Al₂O₃ from interface 1, orthorhombic Hf₀.₅Zr₀.₅O₂(100) under amorphous Al₂O₃", "stack": "orthorhombic Hf₀.₅Zr₀.₅O₂(100) on amorphous Al₂O₃", "series": ["interstitial O in a stack of orthorhombic Hf₀.₅Zr₀.₅O₂(100) on amorphous Al₂O₃, by its depth at interface 1, orthorhombic Hf₀.₅Zr₀.₅O₂(100) under amorphous Al₂O₃"], "model": "The clean cell has 285 atoms and is 11.3 × 11.3 Å in the plane. It repeats 13 Å of orthorhombic Hf₀.₅Zr₀.₅O₂ and 11 Å of amorphous Al₂O₃, with no vacuum. The periodic stack has 13 Å of orthorhombic Hf₀.₅Zr₀.₅O₂(100), at its own lattice, and 11 Å of amorphous Al₂O₃, with two abrupt interfaces and no hydrogen. The crystal's longest axis is normal to the interfaces, so it is polarised along them, and not across them. The glass was melted and quenched between the crystal's faces, with springs to keep the crystal whole, on the learned potential NEP89, and then annealed on the learned potential PET-MAD, while a restraint kept the layers from polarising along the normal. This one was chosen from 8 that r²SCAN relaxed, by their energies, gaps, built-in fields and odd coordinations. It was made with Hf, of which Zr then replaced half, in an ordered pattern. r²SCAN aged it by keeping whichever of 322 local disturbances lowered it, and relaxed its atoms and its period. The disorder of so small a cell leaves a built-in field of about 0.3 V/nm in the orthorhombic Hf₀.₅Zr₀.₅O₂, in r²SCAN. It is one model of many possible local structures.", "method": "Plane-wave PAW DFT in our DFT code, with waves that fade out about a cutoff of 510 eV and end at 561, the one k-point (¼, ¼, ¼) and 0.01 eV of Gaussian smearing. The meta-GGA r²SCAN and the screened hybrid HSE06 each relaxed all the atoms, at a fixed lattice. The learned potential PET-MAD, which knows no charge, relaxed 124 starts near this site and proposed 32 forms. Rough neutral single points, and then the relaxed states' orbitals, suggested which charges could be stable with the Fermi level between about 0.2 and 5.9 eV on HSE06's scale below. No charge past ±4 was tried, nor past ±2 in a cell that differs from the clean one only by an O atom or an added H. r²SCAN relaxed the likeliest forms, and some that were built by rule, with the charge +1, 0, −1 or −2. In each charge that it held, it also relaxed any new form among the lowest two that another learned potential found from those forms and 32 or more distortions. That search had two rounds, whose starts and forms are counted together, repeats included. The second had more and other distortions, and handed up to twice as many forms to r²SCAN. HSE06 relaxed the lowest of them and further starts, with the charge +1, 0, −1 or −2. Each charge's lowest state was then solved again, in every functional, with a free spin and a search for lower electronic states. A charge counts only if it stays at the defect. Its periodic images are removed by this study's own solution of Komsa and Pasquarello's model, with a Gaussian charge and a fitted dipole between layers of calculated permittivity, lined up at the far atoms. As a check, HSE06 relaxed each state again in a cell of twice the area, without that search. A layer's band edges are calculated apart, in the same functional on a k-mesh, and lined up by the potential at its inner atoms. They are the bulk material's, and lack a thin layer's confinement, though a monolayer's are those of the lone sheet. A crystal's have r²SCAN's shift from spin–orbit coupling, which nothing else has, and a glass's lie in the tails of its bands. No energy has vibrations or temperature.", "known_errors": "Against 10 measured levels of dangling bonds at Si and SiC under SiO₂, HSE06 was 0.58 eV off on average (28% of the gap). That failed our check, as it did no better between like cases than predicting no change. On Si its +1/0 levels were on average 0.31 eV too low (28%), and its 0/−1 levels 0.13 eV too high (12%). On SiC those of a C adatom over a second-layer C, which may not be the measured centre, were 2.01 eV too high (62%). Against 46 measured levels of main-group defects in bulk crystals, placed in the middle of such stacks' channels, HSE06 gave a value for 43, and was 0.13 eV off on average (7% of the gap). That missed our marks, but beat predicting no change between like cases. Against 24 measured levels of transition metals placed likewise, HSE06 was 0.18 eV off on average (13% of the gap). That passed our check. Against 9 measured levels in insulators, which are less surely assigned, HSE06 gave a value for 7, and was 0.54 eV off on average (8% of the insulator's calculated gap), mostly too low. That missed our marks, but beat predicting no change between like cases. Against 36 measured valence offsets at insulators, HSE06 was 0.73 eV off on average (36% of their size), mostly too low. That missed our marks, but beat predicting no change between like cases. HSE06's isotropic hyperfine couplings were a median of 22% from 9 measured ones. That missed our marks, but beat predicting no change between like cases. A 4×4 k-mesh moved r²SCAN's formation energies of seven defects by up to 0.03 eV (about 1%) in a stack on Si that is 12 Å wide, and a Si vacancy's by 0.18 eV (about 5%) in one of 11 Å. The search for forms had one round unless the method says two, and it can miss a lower one, above all in a glass. After one round, a harder search put some charge over 0.1 eV lower in r²SCAN in 18 of 70 random defects, by 0.55 eV on average (19% of those formation energies) and up to 1.3. After two, a third round did so in 8 of 50 others, by 0.47 eV on average (23% of those formation energies) and up to 1.0. A state with fewer than two unpaired electrons had our DFT code's light search for lower electronic states, and its standard one lowered none of 180 such states. In 139 defects, VASP's r²SCAN levels on the same structures differed by 0.02 eV on average (0.8% of the first layer's HSE06 gap).", "notes": ["A cell of twice the area moves HSE06's energy of charge −2 by +0.18 eV, so the values aren't converged to better than that.", "In a cell of twice the area, charge −1 and −2 relaxed to other bonds, which is part of its change there.", "In HSE06 the valence band of amorphous Al₂O₃ reaches into the gap of orthorhombic Hf₀.₅Zr₀.₅O₂, to 0.42 eV, so a level or a Fermi level under that lies in that band."], "conventions": "Edges, levels and orbitals count from each functional's own valence edge of orthorhombic Hf₀.₅Zr₀.₅O₂, where that layer comes nearest to the defect. A formation energy has the Fermi level there, and exchanges atoms with O₂ molecules. Atoms keep their numbers in the clean stack. The near atoms' places count from the defect's centre, with z across the layers. Each is at its periodic image nearest that, so a bond may cross the cell's edge. An IAO charge is an atom's charge in our DFT code's intrinsic atomic orbitals. A distortion includes any shift of whole layers against each other, which so small a cell can exaggerate.", "band_edges_eV": {"HSE06": {"orthorhombic Hf₀.₅Zr₀.₅O₂": {"valence": 0.0, "conduction": 5.57}, "amorphous Al₂O₃": {"valence": 0.42, "conduction": 5.86}}, "HISS": {"orthorhombic Hf₀.₅Zr₀.₅O₂": {"valence": 0.0, "conduction": 6.44}, "amorphous Al₂O₃": {"valence": 0.42, "conduction": 6.93}}, "TASK": {"orthorhombic Hf₀.₅Zr₀.₅O₂": {"valence": 0.0, "conduction": 5.2}, "amorphous Al₂O₃": {"valence": 0.52, "conduction": 6.64}}, "r²SCAN": {"orthorhombic Hf₀.₅Zr₀.₅O₂": {"valence": 0.0, "conduction": 4.45}, "amorphous Al₂O₃": {"valence": 0.51, "conduction": 4.88}}, "G₀W₀ from HSE06, in the bulk crystal, on HSE06's scale, with no like correction to the defect's levels": {"known_error": "G₀W₀'s edges aren't shown to be better than the hybrids'. It has no vertex terms or vibrations, its gap of Si is 1.41 eV, or 26% over the 1.12 measured at room temperature, and a start from r²SCAN made seven crystals' gaps 6 to 15% narrower.", "orthorhombic Hf₀.₅Zr₀.₅O₂": {"valence": -0.77, "conduction": 5.62}}}, "lowest held charges as the Fermi level rises through the gap of orthorhombic Hf₀.₅Zr₀.₅O₂": {"HSE06": ["0", "−2"], "HISS": ["0", "−2"], "TASK": ["0", "−2"], "r²SCAN": ["0", "−2"]}, "charge_transition_levels": [{"charges": "0/−1", "eV": {"HSE06": 2.75, "HISS": 3.43, "TASK": 1.96, "r²SCAN": 1.74}, "against orthorhombic Hf₀.₅Zr₀.₅O₂": {"in the gap": ["HSE06", "HISS", "TASK", "r²SCAN"]}, "in_HSE06": {"both_charges_can_be_the_lowest": false, "mass_weighted_distortion_angstrom_root_u": 6.8, "note": "The two charges differ in their bonds, so the distortion and any relaxation energy include that rebonding, which may have a barrier.", "from the edges of orthorhombic Hf₀.₅Zr₀.₅O₂, eV": {"over_valence": 2.75, "under_conduction": 2.82}, "from the edges of amorphous Al₂O₃, eV": {"over_valence": 2.33, "under_conduction": 3.11}, "eV in a cell of twice the area": 2.84}}, {"charges": "0/−2", "eV": {"HSE06": 2.44, "HISS": 3.01, "TASK": 1.76, "r²SCAN": 1.64}, "against orthorhombic Hf₀.₅Zr₀.₅O₂": {"in the gap": ["HSE06", "HISS", "TASK", "r²SCAN"]}, "in_HSE06": {"both_charges_can_be_the_lowest": true, "mass_weighted_distortion_angstrom_root_u": 9.0, "note": "The two charges differ in their bonds, so the distortion and any relaxation energy include that rebonding, which may have a barrier.", "from the edges of orthorhombic Hf₀.₅Zr₀.₅O₂, eV": {"over_valence": 2.44, "under_conduction": 3.13}, "from the edges of amorphous Al₂O₃, eV": {"over_valence": 2.02, "under_conduction": 3.42}, "eV in a cell of twice the area": 2.51}}, {"charges": "−1/−2", "eV": {"HSE06": 2.13, "HISS": 2.6, "TASK": 1.55, "r²SCAN": 1.54}, "against orthorhombic Hf₀.₅Zr₀.₅O₂": {"in the gap": ["HSE06", "HISS", "TASK", "r²SCAN"]}, "in_HSE06": {"both_charges_can_be_the_lowest": false, "mass_weighted_distortion_angstrom_root_u": 3.4, "note": "The two charges differ in their bonds, so the distortion and any relaxation energy include that rebonding, which may have a barrier.", "from the edges of orthorhombic Hf₀.₅Zr₀.₅O₂, eV": {"over_valence": 2.13, "under_conduction": 3.44}, "from the edges of amorphous Al₂O₃, eV": {"over_valence": 1.71, "under_conduction": 3.73}, "at the fixed atoms of charge −1": {"vertical_level_eV": 4.19, "relaxation_energy_eV": 2.06}, "at the fixed atoms of charge −2": {"vertical_level_eV": 0.67, "relaxation_energy_eV": 1.46}, "eV in a cell of twice the area": 2.18}}], "U = E(q+1) + E(q−1) − 2E(q), in eV, by q": {"−1": {"HSE06": -0.62, "HISS": -0.83, "TASK": -0.41, "r²SCAN": -0.2}}, "charge_states": [{"charge": "0", "formation_energy_eV": {"HSE06": 0.96, "HISS": 0.91, "r²SCAN": 0.84}, "in_HSE06": {"net_spin_moment_mu_B": 0, "atoms": [{"atom": "O286", "bonds_angstrom": {"Al200": 1.859, "Al197": 1.859, "Al172": 2.016, "Al195": 2.101}, "bond_angles_degrees": [88.0, 91.2, 91.6, 107.7, 144.3, 147.4], "iao_charge": -0.89}, {"atom": "O146", "bonds_angstrom": {"O217": 1.426, "Al175": 1.876, "Al188": 1.897}, "bond_angles_degrees": [103.8, 106.4, 149.6], "iao_charge": -0.42, "iao_charge_in_the_clean_stack": -0.9}, {"atom": "Al170", "bonds_angstrom": {"O254": 1.746, "O141": 1.753, "O207": 1.836, "O217": 1.946, "O139": 2.035}, "iao_charge": 1.28, "iao_charge_in_the_clean_stack": 1.27}, {"atom": "Al200", "bonds_angstrom": {"O253": 1.801, "O283": 1.807, "O227": 1.818, "O286": 1.859, "O261": 2.003}, "iao_charge": 1.26, "iao_charge_in_the_clean_stack": 1.26}, {"atom": "O217", "bonds_angstrom": {"O146": 1.426, "Al170": 1.946, "Al172": 1.977, "Al197": 1.979}, "bond_angles_degrees": [89.8, 100.9, 104.7, 118.1, 120.0, 120.9], "iao_charge": -0.42, "iao_charge_in_the_clean_stack": -0.89}], "new_bonds_angstrom": {"O146–O217": 1.43, "Al170–O217": 1.95, "Al172–O286": 2.02, "Al195–O286": 2.1, "Al197–O286": 1.86, "Al200–O286": 1.86}, "broken_bonds_angstrom": {"O146–Al170": 2.62, "Al200–O217": 3.62}, "largest_move_of_a_host_atom_angstrom": {"within 5 Å": 1.86, "beyond": 0.19}, "included_correction_for_periodic_images_eV": 0.0, "near_atoms_angstrom": {"O286": [0.0, 0.0, 0.0], "Al200": [-1.15, 0.25, -1.44], "Al197": [1.38, 0.69, 1.04], "Al172": [0.6, -1.79, -0.72], "Al195": [-1.35, 0.95, 1.3], "O217": [2.14, -0.64, -0.21], "O283": [-2.09, 1.28, -0.3], "O282": [0.19, 1.63, 1.96], "O261": [-0.02, -1.15, -2.33], "O212": [-1.85, -0.67, 1.83], "O228": [-0.69, -2.63, 0.2], "O207": [2.38, 1.82, 0.1], "O254": [1.36, 1.11, -2.47], "O253": [-2.35, -1.06, -1.71], "Al170": [2.7, 0.8, -1.39], "O242": [2.36, -0.09, 2.35], "Al152": [-1.13, -2.4, 2.14], "O227": [-1.32, 1.4, -2.84], "O146": [3.38, -1.28, 0.05], "O139": [3.07, -0.77, -2.63], "Al175": [3.94, -0.67, 1.74], "Al188": [3.74, -2.26, -1.53], "O141": [4.42, 1.08, -1.57]}}, "change of HSE06's formation energy in a cell of twice the area, eV": 0.04, "higher_forms_without_the_electronic_search": {"r²SCAN": [{"eV_higher": 0.34, "net_spin_moment_mu_B": 0, "new_bonds_angstrom": {"Hf50–O223": 2.6, "O146–O217": 1.48, "Al170–O217": 1.88, "Al172–O274": 1.92, "Al195–O286": 1.88, "Al197–O286": 1.79, "Al200–O286": 1.79}, "broken_bonds_angstrom": {"O146–Al170": 2.6, "O149–Al180": 2.46, "Al172–O217": 2.75, "Al200–O217": 3.52}}, {"eV_higher": 0.39, "net_spin_moment_mu_B": 0, "new_bonds_angstrom": {"Al170–O217": 2.28, "Al195–O286": 2.13, "Al197–O286": 2.03, "Al200–O286": 1.82, "O217–O286": 1.49}, "broken_bonds_angstrom": {"O149–Al180": 2.46, "Al200–O217": 2.88}}, {"eV_higher": 0.51, "net_spin_moment_mu_B": 0, "new_bonds_angstrom": {"O146–O217": 1.44, "Al172–O286": 1.83, "Al175–O217": 1.92, "Al175–O257": 2.15, "Al197–O286": 1.85, "Al200–O286": 1.92}, "broken_bonds_angstrom": {"O146–Al175": 2.8, "Al172–O217": 2.78, "Al200–O217": 4.45}}, {"eV_higher": 0.61, "net_spin_moment_mu_B": 0, "new_bonds_angstrom": {"Al171–O228": 2.09, "Al172–O286": 2.24, "Al192–O286": 1.89, "Al200–O254": 1.92, "O253–O286": 1.46}, "broken_bonds_angstrom": {"Al200–O253": 2.43}}, {"eV_higher": 0.75, "net_spin_moment_mu_B": 0, "new_bonds_angstrom": {"Al172–O274": 1.98, "Al195–O286": 1.98, "Al197–O286": 1.77, "O217–O286": 1.43}, "broken_bonds_angstrom": {"O149–Al180": 2.45, "Al197–O217": 2.75}}, {"eV_higher": 0.9, "net_spin_moment_mu_B": 0, "new_bonds_angstrom": {"Al152–O286": 1.83, "Al195–O286": 1.87, "O212–O286": 1.5}, "broken_bonds_angstrom": {"Al152–O212": 2.71}}, {"eV_higher": 1.11, "net_spin_moment_mu_B": 0, "new_bonds_angstrom": {"Al195–O286": 1.83, "Al200–O254": 2.05, "Al200–O286": 1.85, "O283–O286": 1.5}, "broken_bonds_angstrom": {"Al200–O283": 2.59}}, {"eV_higher": 1.21, "net_spin_moment_mu_B": 0, "new_bonds_angstrom": {"O131–Al165": 2.08, "Al170–O217": 2.23, "Al172–O274": 1.96, "Al172–O286": 1.91, "Al200–O286": 2.02, "O217–O286": 1.5}, "broken_bonds_angstrom": {"O149–Al180": 2.7, "Al172–O217": 2.9}}]}}, {"charge": "−1", "formation_energy_eV": {"HSE06": 3.71, "HISS": 4.34, "r²SCAN": 2.58}, "in_HSE06": {"net_spin_moment_mu_B": 1, "atoms": [{"atom": "O286", "bonds_angstrom": {"Al200": 1.778, "Al197": 1.861, "Al195": 1.913}, "bond_angles_degrees": [93.3, 98.5, 167.1], "iao_charge": -0.78}, {"atom": "O217", "bonds_angstrom": {"Al172": 1.799, "Al197": 1.877, "Al170": 1.967}, "bond_angles_degrees": [91.3, 124.9, 137.1], "iao_charge": -0.61, "iao_charge_in_the_clean_stack": -0.89}, {"atom": "O149", "bonds_angstrom": {"Hf49": 2.042, "Al180": 2.05, "Zr42": 2.114}, "bond_angles_degrees": [104.4, 109.5, 131.6], "iao_charge": -0.78, "iao_charge_in_the_clean_stack": -0.81}, {"atom": "Al161", "bonds_angstrom": {"O238": 1.769, "O141": 1.805, "O211": 1.817, "O271": 1.871, "O146": 2.144}, "iao_charge": 1.33, "iao_charge_in_the_clean_stack": 1.31}, {"atom": "Al200", "bonds_angstrom": {"O253": 1.776, "O286": 1.778, "O227": 1.787, "O283": 1.819, "O261": 2.161}, "iao_charge": 1.26, "iao_charge_in_the_clean_stack": 1.26}], "new_bonds_angstrom": {"O146–Al161": 2.14, "Al170–O217": 1.97, "Al195–O286": 1.91, "Al197–O286": 1.86, "Al200–O286": 1.78}, "broken_bonds_angstrom": {"O149–Al161": 2.75, "Al200–O217": 3.22}, "largest_move_of_a_host_atom_angstrom": {"within 5 Å": 1.28, "beyond": 0.5}, "hirshfeld_spins": {"O217": 0.54, "O286": 0.29, "O146": 0.08}, "hyperfine_couplings_MHz": [{"atom": "O217", "isotope": "O-17", "isotropic": -49.6, "principal_values": [-254.8, 52.6, 53.5]}, {"atom": "O286", "isotope": "O-17", "isotropic": -92.5, "principal_values": [-203.2, -37.5, -36.9]}, {"atom": "O146", "isotope": "O-17", "isotropic": -23.6, "principal_values": [-54.3, -8.4, -8.2]}, {"atom": "O283", "isotope": "O-17", "isotropic": -14.4, "principal_values": [-27.5, -7.9, -7.7]}], "localised_orbitals": [{"eV": 3.47, "spin": "down", "filling": 0.0, "share_on_the_near_atoms": 0.88, "largest_shares": {"O217": 0.51, "O286": 0.28, "O146": 0.08}}], "included_correction_for_periodic_images_eV": 0.05, "near_atoms_angstrom": {"O286": [-0.16, 0.48, -0.06], "O217": [1.55, -0.63, -0.23], "Al197": [1.31, 0.72, 1.05], "Al200": [-1.29, 0.3, -1.42], "Al195": [-1.41, 1.0, 1.29], "Al172": [0.59, -2.0, -0.89], "O212": [-1.82, -0.67, 1.77], "O282": [0.16, 1.63, 2.07], "O261": [-0.04, -1.18, -2.37], "O283": [-2.36, 1.21, -0.26], "O228": [-0.71, -2.64, 0.15], "O207": [2.47, 1.71, 0.15], "Al170": [2.74, 0.52, -1.28], "O254": [1.47, 1.08, -2.48], "O253": [-2.35, -1.1, -1.69], "O242": [2.27, -0.17, 2.31], "Al152": [-1.14, -2.4, 2.12], "O227": [-1.34, 1.42, -2.81], "O146": [3.82, -0.95, -0.2], "O211": [-4.54, -0.79, -0.06], "Al180": [-4.12, -1.45, -1.7], "O141": [4.46, 1.08, -1.6], "O238": [4.73, 0.65, 1.38], "O149": [-4.45, 0.37, -2.59], "Zr42": [-3.24, 1.55, -3.86], "O271": [-4.94, 2.0, 0.28], "Al161": [5.45, 0.45, -0.23], "Hf49": [4.99, 0.21, -3.4]}}, "change of HSE06's formation energy in a cell of twice the area, eV": 0.12, "higher_forms_without_the_electronic_search": {"r²SCAN": [{"eV_higher": 0.55, "net_spin_moment_mu_B": 1, "new_bonds_angstrom": {"Al172–O286": 1.94, "Al175–O217": 2.03, "Al197–O286": 1.83, "Al200–O286": 1.8}, "broken_bonds_angstrom": {"O149–Al161": 2.42, "Al200–O217": 4.05}}, {"eV_higher": 0.92, "net_spin_moment_mu_B": 1, "new_bonds_angstrom": {"Zr5–O276": 2.4, "Al151–O243": 2.15, "Al152–O286": 1.91, "Al197–O286": 1.92}, "broken_bonds_angstrom": {"Al152–O243": 2.5, "Al168–O276": 2.79}}]}}, {"charge": "−2", "formation_energy_eV": {"HSE06": 5.84, "HISS": 6.94, "r²SCAN": 4.12}, "in_HSE06": {"net_spin_moment_mu_B": 0, "atoms": [{"atom": "O286", "bonds_angstrom": {"Al200": 1.735, "Al195": 1.799, "Al197": 1.823}, "bond_angles_degrees": [96.5, 98.3, 161.9], "iao_charge": -0.92}, {"atom": "O149", "bonds_angstrom": {"Al180": 2.036, "Hf49": 2.041, "Zr42": 2.093}, "bond_angles_degrees": [104.9, 110.9, 132.3], "iao_charge": -0.78, "iao_charge_in_the_clean_stack": -0.81}, {"atom": "Al161", "bonds_angstrom": {"O238": 1.782, "O211": 1.826, "O141": 1.829, "O271": 1.916, "O146": 1.932}, "iao_charge": 1.32, "iao_charge_in_the_clean_stack": 1.31}, {"atom": "Al200", "bonds_angstrom": {"O286": 1.735, "O253": 1.778, "O283": 1.78, "O227": 1.784}, "bond_angles_degrees": [84.1, 99.9, 106.5, 109.1, 117.7, 129.8], "iao_charge": 1.27, "iao_charge_in_the_clean_stack": 1.26}, {"atom": "O217", "bonds_angstrom": {"Al172": 1.735, "Al197": 1.819, "Al170": 1.864}, "bond_angles_degrees": [92.8, 124.0, 131.6], "iao_charge": -0.92, "iao_charge_in_the_clean_stack": -0.89}, {"atom": "O261", "bonds_angstrom": {"Al172": 1.81, "Zr45": 2.079, "Hf47": 2.21}, "bond_angles_degrees": [105.2, 118.9, 129.9], "iao_charge": -0.82, "iao_charge_in_the_clean_stack": -0.83}], "new_bonds_angstrom": {"O146–Al161": 1.93, "Al170–O217": 1.86, "Al195–O286": 1.8, "Al197–O286": 1.82, "Al200–O286": 1.74}, "broken_bonds_angstrom": {"O149–Al161": 2.86, "Al200–O217": 3.43, "Al200–O261": 2.51}, "largest_move_of_a_host_atom_angstrom": {"within 5 Å": 1.37, "beyond": 0.6}, "localised_orbitals": [{"eV": 1.24, "spin": "both", "filling": 1.0, "share_on_the_near_atoms": 0.72, "largest_shares": {"O217": 0.39, "O286": 0.21, "O146": 0.15, "O283": 0.08}}], "included_correction_for_periodic_images_eV": 0.27, "near_atoms_angstrom": {"O286": [-0.27, 0.74, -0.06], "Al197": [1.23, 0.68, 0.97], "O217": [1.64, -0.65, -0.22], "Al200": [-1.43, 0.42, -1.31], "Al195": [-1.42, 1.05, 1.28], "Al172": [0.68, -1.94, -0.87], "O212": [-1.79, -0.65, 1.75], "O282": [0.17, 1.59, 2.14], "O228": [-0.66, -2.63, 0.13], "O261": [0.03, -1.29, -2.43], "O283": [-2.58, 1.18, -0.19], "O207": [2.46, 1.72, 0.16], "Al170": [2.71, 0.47, -1.25], "O253": [-2.31, -1.08, -1.69], "O254": [1.48, 1.06, -2.49], "O242": [2.23, -0.19, 2.31], "Al152": [-1.12, -2.39, 2.07], "O227": [-1.38, 1.45, -2.77], "Zr45": [1.37, -0.57, -3.84], "O146": [4.03, -1.0, -0.19], "Hf47": [-1.76, -1.88, -3.57], "O211": [-4.52, -0.79, -0.07], "Al180": [-4.09, -1.44, -1.71], "O141": [4.44, 1.04, -1.59], "O238": [4.7, 0.61, 1.44], "O149": [-4.44, 0.35, -2.63], "Zr42": [-3.25, 1.55, -3.85], "Al161": [5.39, 0.37, -0.18], "O271": [-5.07, 2.03, 0.29], "Hf49": [4.97, 0.2, -3.37]}}, "change of HSE06's formation energy in a cell of twice the area, eV": 0.18, "higher_forms_without_the_electronic_search": {"HSE06": [{"eV_higher": 0.25, "net_spin_moment_mu_B": 0, "new_bonds_angstrom": {"O146–Al161": 1.9, "Al158–O238": 2.19, "Al172–O286": 2.08, "Al175–O217": 1.91, "Al195–O286": 2.01, "Al197–O286": 1.85, "Al200–O286": 1.76}, "broken_bonds_angstrom": {"O149–Al161": 2.81, "Al200–O217": 3.89}}], "r²SCAN": [{"eV_higher": 0.2, "net_spin_moment_mu_B": 0, "new_bonds_angstrom": {"O146–Al161": 1.9, "Al158–O238": 2.15, "Al172–O286": 2.08, "Al175–O217": 1.91, "Al195–O286": 2.01, "Al197–O286": 1.84, "Al200–O286": 1.76}, "broken_bonds_angstrom": {"O149–Al161": 2.8, "Al200–O217": 3.9}}, {"eV_higher": 0.81, "net_spin_moment_mu_B": 0, "new_bonds_angstrom": {"Zr5–O276": 2.38, "Al151–O243": 2.2, "Al152–O286": 1.83, "Al172–O286": 1.84, "Al197–O286": 1.91}, "broken_bonds_angstrom": {"Al152–O231": 2.78, "Al152–O285": 2.73, "Al168–O276": 2.83}}, {"eV_higher": 0.89, "net_spin_moment_mu_B": 0, "new_bonds_angstrom": {"Zr31–O130": 2.53, "Zr42–O253": 2.21, "Al171–O228": 2.02, "Al177–O267": 2.21, "Al179–O286": 1.95, "Al180–O286": 2.25, "Al192–O286": 1.83, "Al200–O286": 1.95}, "broken_bonds_angstrom": {"O149–Al180": 2.72}}]}}], "to_add_to_HSE06's_formation_energies_eV": {"with O from amorphous Al₂O₃ that is in equilibrium with the element Al": 5.0}, "charges_tried_and_not_held": {"HSE06": {"+1": "the charge or a change of bonds went elsewhere in the stack"}, "r²SCAN": {"+1": "a hole lay in the stack's own filled states, wholly or in part"}}, "agreement_of_the_functionals": {"formation_energies_of_one_sign": "3 of 3"}, "run_times": ["r²SCAN relaxation in our DFT code (285 atoms): 179 s on 16 vCPUs (AMD EPYC).", "search of the defect's forms with the learned potential PET-MAD, 2 runs (286 atoms): 512 to 746 s each on 16 vCPUs (AMD EPYC).", "r²SCAN single point with a search for lower states in our DFT code (285 atoms): 318 s on 16 vCPUs (AMD EPYC).", "r²SCAN rough single points on the proposed forms in our DFT code, 7 runs (286 atoms): 230 to 279 s each on 16 vCPUs (AMD EPYC 9755, Intel Xeon 6975P-C, Intel Xeon Platinum 8488C).", "r²SCAN relaxation in our DFT code, 27 runs (285 to 286 atoms): 13 to 28 s each on one H100.", "relaxations with a learned potential, and not DFT, 6 runs (286 atoms): 10 to 31 s each on one shared H100.", "r²SCAN single point with a search for lower states in our DFT code, 3 runs (286 atoms): 17 s each on one H100.", "HSE06 relaxation in our DFT code (285 atoms): 685 s on 16 vCPUs (AMD EPYC).", "HSE06 single point with a search for lower states in our DFT code (285 atoms): 51 s on one H200.", "HSE06 relaxation in our DFT code, 9 runs (286 to 571 atoms): 19 to 223 s each on one H100.", "HSE06 single point with a search for lower states in our DFT code, 5 runs (286 atoms): 52 to 134 s each on one H100.", "HISS single point with a search for lower states in our DFT code, 3 runs (286 atoms): 66 to 71 s each on one H100.", "HISS single point with a search for lower states in our DFT code (285 atoms): 72 s on one H200.", "TASK single point with a search for lower states in our DFT code, 3 runs (286 atoms): 17 s each on one H100.", "TASK single point with a search for lower states in our DFT code (285 atoms): 287 s on 16 vCPUs (AMD EPYC)."]}